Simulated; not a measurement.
{"material": "amorphous Ni₅₇W₄₃", "nominal_atomic_percent": {"Ni": 57.0, "W": 43.0}, "how_its_cells_were_made": "The learned potential PET-MAD-S 1.6 cooled 6 melts of about 100 atoms (starting temperature 2300 to 2400 K) at 18 to 56 K/ps, with its pressure corrected to DFT's, to 45% of their starting temperature, and then to 300 K in a few ps. VASP, in r²SCAN at one k-point, without spin, then relaxed each glass's atoms and volume at 0 K. So fast a quench leaves more disorder than a real glass has, and the composition may really crystallise or unmix.", "cell": "Number 2 of 5. One cell's values scatter about the glass's.", "atoms_in_the_cell": {"Ni": 57, "W": 43}, "structure": {"method": "A learned potential's quench, relaxed in r²SCAN by VASP.", "cubic_cell_side_angstrom": 10.886, "positions_angstrom": {"Ni": [[10.86, 9.47, 3.72], [4.95, 2.78, 6.99], [3.23, 2.4, 1.13], [1.14, 5.86, 1.88], [1.58, 0.88, 0.38], [5.76, 10.79, 3.14], [3.49, 0.85, 3.55], [8.59, 10.23, 6.73], [4.48, 6.04, 10.6], [2.23, 9.94, 4.6], [10.49, 5.9, 5.85], [1.84, 7.85, 3.19], [4.02, 1.17, 9.04], [4.53, 7.11, 4.24], [3.38, 4.78, 7.24], [7.17, 10.43, 5.01], [2.71, 3.98, 2.71], [9.5, 2.99, 2.59], [9.2, 3.95, 6.75], [8.99, 4.98, 4.17], [5.45, 1.36, 5.06], [8.07, 5.96, 6.24], [4.41, 8.37, 0.24], [2.13, 2.59, 9.92], [9.98, 9.98, 8.62], [6.29, 2.19, 8.92], [9.62, 0.37, 4.69], [1.82, 4.68, 8.97], [1.5, 6.4, 7.43], [4.97, 8.63, 8.39], [8.31, 6.76, 0.46], [10.26, 1.16, 10.1], [7.98, 6.34, 8.63], [6.86, 6.18, 4.21], [7.1, 0.57, 1.22], [5.28, 6.11, 8.37], [10.66, 6.78, 3.7], [4.86, 4.24, 1.15], [9.79, 7.65, 9.71], [2.99, 7.27, 9.18], [6.52, 8.47, 3.77], [2.77, 9.45, 7.13], [2.16, 7.98, 0.76], [1.01, 8.53, 8.42], [1.06, 1.66, 5.58], [7.61, 8.92, 8.49], [8.59, 2.96, 8.85], [8.45, 9.89, 2.85], [0.04, 3.2, 8.96], [5.51, 2.12, 0.19], [4.93, 4.74, 3.52], [10.3, 5.53, 8.28], [2.54, 4.64, 0.31], [2.53, 2.59, 7.61], [8.41, 7.25, 2.73], [9.73, 2.69, 4.92], [9.76, 5.32, 1.88]], "W": [[7.01, 3.65, 4.84], [5.85, 10.43, 9.98], [6.53, 9.11, 1.42], [3.27, 3.15, 5.04], [6.79, 4.59, 10.38], [10.1, 1.51, 7.3], [0.43, 9.67, 10.6], [6.58, 7.94, 6.36], [3.48, 6.26, 2.04], [8.29, 2.42, 0.41], [6.89, 4.29, 7.71], [4.25, 3.77, 9.46], [1.37, 0.53, 8.56], [1.09, 7.91, 5.57], [6.03, 6.6, 1.84], [5.31, 2.39, 2.74], [9.63, 7.82, 7.26], [3.29, 0.75, 6.29], [5.75, 10.83, 7.35], [4.75, 9.61, 5.22], [8.7, 9.64, 0.07], [1.74, 10.13, 2.12], [0.89, 6.41, 10.29], [2.97, 9.77, 9.8], [7.37, 4.36, 2.14], [7.55, 1.77, 6.55], [8.87, 8.39, 4.88], [0.26, 10.14, 6.34], [2.37, 5.68, 4.84], [10.08, 0.5, 1.72], [3.78, 7.28, 6.65], [4.1, 8.96, 2.67], [9.44, 4.74, 10.44], [8.06, 0.53, 9.02], [0.46, 4.19, 3.78], [0.51, 3.23, 0.94], [0.9, 4.03, 6.58], [7.73, 1.52, 3.48], [10.51, 8.02, 1.56], [5.28, 5.31, 5.87], [1.11, 1.7, 3.13], [4.18, 0.18, 1.01], [6.45, 7.53, 10.07]]}}, "density": {"method": "The volume that VASP's r²SCAN gave after the learned potential's quench.", "known_error": "Against 31 measured amorphous metals it was 3% high on average, and its root-mean-square error in a change was 9%.", "g_per_cm3": 14.5}, "resistivity": {"method": "Calculated by the Kubo–Greenwood formula, in r²SCAN without spin, by our plane-wave PAW DFT code, at 500 eV on a shifted 3×3×3 mesh. The formula's delta function is broadened to a half-width of 0.1 eV at 1/e of its height. The conductivity is averaged over the axes. The structure is VASP's relaxed one, with no thermal motion, so the temperature enters only by the Fermi function. Spin–orbit coupling, localisation beyond the cell, and a real sample's impurities, voids and surfaces are left out.", "known_error": "It narrowly missed our bar on 93 measured amorphous metals with under 40% of Mn, Fe and Co. It was about 10% low on average, and the root-mean-square error of the logarithm was 26% (32% among films), against 53% for one constant. By a split made afterwards, the 71 that are based on transition metals give 21% against 28%, with 83% of clearly different pairs in the right order, where our bar is 85%. All ten that measure over 300 µΩ cm came out at 0.4 to 0.7 of that. Only one of the 93 held nitrogen, and none was a boride or phosphide of an early transition metal.", "at_300_k_microohm_cm": 132.0, "at_other_broadenings_microohm_cm": {"0.05 eV": 139.0, "0.2 eV": 130.0, "0.4 eV": 127.0}, "notes_on_the_results": {"cautions": ["Among the checked alloys that were calculated at 100 to 200 µΩ cm, one constant did as well as this method (22%), so a small difference from another such alloy may not be real."]}}, "density_of_states": {"method": "Our sums over the same levels, in r²SCAN without spin, by our plane-wave PAW DFT code, each broadened by exp(−x²/s²) with s = 0.15 eV, and counting both spins.", "known_error": "It wasn't checked against measurements. A measured Sommerfeld coefficient is larger than the bare one, by the electrons' coupling to vibrations and spins.", "at_the_fermi_level_per_ev_and_atom": 0.83}, "run_times": ["r²SCAN ground state and Kubo–Greenwood sums in our DFT code (100 atoms): 251 s on 16 vCPUs (AMD EPYC)."]}